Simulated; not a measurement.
{"formula": "BaB4O7", "space_group": "Pmn2_1", "property": "orbital make-up of the electronic states", "method": {"name": "r²SCAN, with Löwdin's projections of the states", "program": "our DFT code", "known_error": "In our tests on 61 crystals, our DFT code and VASP agreed within 0.05 eV on a centre and 1 point on a share nine times in ten, but another choice of orbitals often changes a share by 10 to 60% of itself, and typically moves a centre by 0.1 eV, or by 0.3 for an early metal's d and 0.7 for a metal's p."}, "notes": ["Our DFT code projects the states on free atoms' orbitals, made orthogonal by Löwdin's method, and our own script averages over energy, so counts and shares are approximate.", "A shell's centre is the mean energy of the middle 80% of its filled states, over all its element's atoms, and its marks are the means around their 10% and 90% points. Its count includes its share of the bonds, so a formally empty shell has one too.", "What a shell has below the lowest energy that is counted, as in the 2s bands of N, O and F, is left out, so its count can be short.", "Energies are from the valence-band top, and states are counted down to −12 eV, or −17 for Ba 5p. A shell may have gaps between its marks, so its centre is a mean and needn't be a level. Weight in a distant band can pull a mark far out, and the centre too.", "The shares of the highest filled and the lowest empty state are means over any states that are degenerate with them. Those within 0.3 eV can differ, since a flatter band nearby can outweigh that state.", "The rest of the states lies in shells that aren't named, such as most elements' outer s, or in no orbital, as between the atoms. Most metals' empty p shells aren't projected on, so their neighbours' counts and shares take in part of that weight.", "The empty d shell of Ba is projected on for the shares, and not for the counts.", "The d shell of Ba is wide enough to take in part of the neighbours' states, so its weight in the filled states can be too high.", "These states are calculated without spin–orbit coupling, which would split Ba 5p.", "The remaining notes are on the crystal's structure and ground state.", "The gap in r²SCAN is typically 20 to 30% too narrow, by our tests."], "structure": {"cell": {"a": 10.951, "b": 4.52, "c": 4.301}, "sites": [["Ba", "2a", 0, 0.2199, 0], ["B", "4b", 0.1232, 0.6752, 0.4689], ["B", "4b", 0.2481, 0.8219, -0.0026], ["O", "2a", 0, 0.7529, 0.5701], ["O", "4b", 0.1377, 0.7347, 0.1404], ["O", "4b", 0.1482, 0.3656, 0.5344], ["O", "4b", 0.2174, 0.8766, 0.6441]], "relaxed_in": "r²SCAN", "starting_structure": "a calculated one from the Alexandria database"}, "values": {"filled_shells": {"Ba 5p": {"electrons_per_atom": 5.9, "centre_eV": -9.76, "lower_mark_eV": -10.0, "upper_mark_eV": -7.1}, "B 2p": {"electrons_per_atom": 1.1, "centre_eV": -5.82, "lower_mark_eV": -8.3, "upper_mark_eV": -2.7}, "O 2p": {"electrons_per_atom": 5.0, "centre_eV": -3.3, "lower_mark_eV": -8.0, "upper_mark_eV": -0.6}}, "shares_within_0.3_eV_of_the_valence_band_top_percent": {"O 2p": 96, "Ba 5d": 1, "B 2p": 1, "the rest": 3}, "shares_within_0.3_eV_of_the_conduction_band_bottom_percent": {"Ba 5d": 84, "O 2p": 5, "B 2p": 4, "the rest": 8}, "shares_of_the_highest_filled_state_percent": {"O 2p": 96, "B 2p": 1, "the rest": 3}, "shares_of_the_lowest_empty_state_percent": {"Ba 5d": 85, "O 2p": 3, "B 2p": 3, "the rest": 8}}, "ground_state": {"method": "r²SCAN", "program": "our DFT code", "energy_above_hull_meV_per_atom": 0, "magnetic_order": "none"}, "notes_on_the_results": {"notes": ["The highest energy at which Ba 5p holds most of the states is −9.65 eV, with no empty range between that and the next filled states."]}, "run_times": {"this_property": ["Our DFT code, r²SCAN single point with density of states, 2 runs (24 atoms, 108 k-points, 780-point k-mesh for the density of states): 34 to 40 s each on 16 vCPUs (AMD EPYC).", "Of these, the runs added for the analysis of the shells (methods run: r²SCAN) used 11 vCPU-minutes.", "Of these, the runs added for the analysis of the band edges (methods run: r²SCAN) used 9.1 vCPU-minutes.", "A calculation may also rest on runs that weren't added for it."]}}